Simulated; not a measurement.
{"formula": "Fe6CoSi", "space_group": "P4/mmm", "property": "magnetic ground state among collinear orders", "method": {"name": "r²SCAN", "program": "dft", "known_error": "On metals of V to Ni other than oxides and halides in our tests, it told rightly whether a magnet has a net moment or is an antiferromagnet in 82 of 96, made strong magnets' net moments 14% too large on average, and gave moments to 13 of 22 that have no magnetic order. Its competing phases and elements may have used one too. Put on one zero, their energies agreed within 0.13 meV per atom in nine of ten, but about one magnetic run in fifty ended in another state."}, "notes": ["The moments are spins alone, and a site's is that within a sphere whose radius is about 0.4 of its atom's shortest bond.", "A label such as Fe1 counts that element's sites, in the structure's order.", "Moments that are too large can reverse the polarisation's sign, as they do in iron.", "r²SCAN puts the magnetic metals Cr, Fe and Co too low in energy beside many of their compounds, so one that has been made can seem unstable, most of all where that element is among its competing phases.", "In our tests r²SCAN made most magnetic metals' net moments too large, a few by over half. A weak moment can be several times too large, and even a large one may not be real."], "caution": "Some of these results are doubtful; see the notes after them.", "structure": {"cell": {"a": 3.972, "c": 5.785}, "sites": [["Fe", "1a", 0, 0, 0], ["Fe", "1d", 0.5, 0.5, 0.5], ["Fe", "4i", 0, 0.5, 0.2549], ["Co", "1b", 0, 0, 0.5], ["Si", "1c", 0.5, 0.5, 0]], "relaxed_in": "r²SCAN", "starting_structure": "a calculated one from the Open Quantum Materials Database"}, "values": {"magnetic_order": "ferromagnetic", "kind_of_order_is_decided_in_this_method": true, "net_moment_μB_per_formula_unit": 16.97, "magnetisation_T": 2.17, "site_moments_μB": {"Fe1": 2.66, "Fe2": 2.57, "Fe3": 2.65, "Co": 2.02, "Si": -0.11}, "spin_polarisation_at_fermi_level_percent": -35, "list_of_orders": [{"order": "parallel spins", "energy_meV_per_magnetic_atom": 0}, {"order": "spins opposed in none of the Fe2–Fe3 pairs at 2.44 Å, half of the Fe1–Fe3 pairs at 2.48 Å and half of the Co–Fe1 pairs at 2.89 Å", "energy_meV_per_magnetic_atom": 80}, {"order": "spins opposed in all of the Fe2–Fe3 pairs at 2.44 Å, none of the Fe1–Fe3 pairs at 2.48 Å and none of the Co–Fe1 pairs at 2.89 Å", "energy_meV_per_magnetic_atom": 204}]}, "ground_state": {"method": "r²SCAN", "program": "dft", "energy_above_hull_meV_per_atom": 29}, "notes_on_the_results": {"notes": ["By their coarse meshes of k-points, the list's energies can be several meV off.", "The polarisation is averaged over about 0.1 eV, and is negative since it favours the minority spin.", "This is the lowest state found from 19 collinear starts. The list's distances and energies, per Fe or Co atom, are from rougher runs with fewer k-points, on the structure relaxed from parallel spins. With the two compared states relaxed and with the full k-points, the best other state lies 69 meV per Fe or Co atom higher. The list leaves out further states, from +208 up."]}}